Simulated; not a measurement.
{"formula": "Y3TeI7", "space_group": "P3m1", "property": "relaxed structure and formation energy", "method": {"name": "r²SCAN+rVV10", "program": "our DFT code", "known_error": "On layered crystals in our tests, it missed measured formation enthalpies by 0.08 eV per atom and volumes by 1.9% on average. Its competing phases and elements may have used any of our builds. Put on one zero, their energies agreed within 0.13 meV per atom in nine of ten, but about one magnetic run in fifty ended in another state."}, "notes": ["A learned potential took the relaxation's first steps, and DFT finished it. No distortion of lower symmetry was looked for, except any that an order of spins or orbitals brings, so the crystal may be unstable against one.", "The values with spin–orbit coupling rest on a further run, with no atom moved. All the others leave it out. In our tests on six compounds, our DFT code and VASP differed by 0.01 eV per atom on average in the coupling's effect on the formation energy.", "The hull is built from a list of measured and predicted phases of these elements, in the same method. Most of those were relaxed by a learned potential and then loosely by DFT, which in a few left the potential's cell as it was.", "In our tests the cohesive energies of 22 transition metals missed by 0.4 eV per atom on average, and a compound carries its elements' errors in proportion.", "A label such as I1 counts that element's sites, in the structure's order.", "The formation energy is relative to hcp Y (ferromagnetic in r²SCAN+rVV10, unlike the real metal; the moments lower that metal by about 40 meV per Y atom), trigonal Te and solid I₂.", "Our list of phases has no other structure of this formula, so none was compared.", "The gap of a halide in r²SCAN+rVV10 is typically 25 to 35% too narrow, by our tests.", "With spin–orbit coupling a gap in r²SCAN+rVV10 is usually too narrow, so it needn't be nearer the real one than the gap without."], "structure": {"cell": {"a": 8.638, "c": 6.915}, "sites": [["Y", "3d", 0.1609, 0.8391, 0], ["Te", "1a", 0, 0, 0.2528], ["I", "1b", "1/3", "2/3", 0.7359], ["I", "3d", 0.4988, 0.5012, 0.2417], ["I", "3d", 0.8335, 0.1665, 0.7407]], "relaxed_in": "r²SCAN+rVV10", "before_relaxation": {"source": "a calculated one from the Alexandria database", "space_group": "P3m1", "cell": {"a": 8.781, "c": 7.524}, "sites": [["Y", "3d", 0.1604, 0.8396, 0], ["Te", "1a", 0, 0, 0.233], ["I", "1b", "1/3", "2/3", 0.7572], ["I", "3d", 0.4962, 0.5038, 0.2211], ["I", "3d", 0.8368, 0.1632, 0.7597]]}}, "values": {"formation_energy_eV_per_atom": -1.615, "energy_above_hull_meV_per_atom": 18, "cohesive_energy_eV_per_atom": 3.95, "band_gap_eV": 2.49, "gap_is_direct": true, "least_direct_gap_eV": 2.49, "density_g_per_cm3": 4.77, "volume_Å3_per_atom": 40.61, "magnetic_order": "none", "formation_energy_with_spin_orbit_eV_per_atom": -1.598, "band_gap_with_spin_orbit_eV": 2.21, "least_direct_gap_with_spin_orbit_eV": 2.21, "dimensions_of_bonding": 2, "is_polar": true, "nearest_neighbours_Å": {"Y–Te": 2.97, "Y–I": 3.03}, "neighbours": {"Y": "1 Te at 2.97 Å and 5 I (2 at 3.03, 2 at 3.04 and 1 at 3.16 Å) [YTeI₅ octahedron]", "Te": "3 Y at 2.97 Å", "I1": "3 Y at 3.16 Å", "I2": "2 Y at 3.03 Å (95° apart)", "I3": "2 Y at 3.04 Å (87° apart)"}, "lowest_mixture_of_other_formulas": [{"formula": "YI3", "space_group": "R-3", "share_of_atoms": 0.849, "formation_energy_eV_per_atom": -1.624, "structure_is_from": "the Materials Project"}, {"formula": "Y2Te3", "space_group": "Fddd", "share_of_atoms": 0.151, "formation_energy_eV_per_atom": -1.685, "structure_is_from": "the Materials Project"}], "energy_above_that_mixture_meV_per_atom": 18}, "notes_on_the_results": {"notes": ["Through its 1 Te and 5 I, Y shares edges with 4 Y.", "The strongest bonds, judged by their lengths, form layers, and the shortest contact between those is Te–I at 4.19 Å.", "No moments survive from a start with parallel spins.", "The band gap is direct, at Γ."]}, "run_times": {"relaxation_and_ground_state": ["The learned potential PET-MAD, first guess at the structure, which DFT may not use (11 atoms): 11 s on 4 vCPUs (AMD EPYC).", "Our DFT code, r²SCAN+rVV10 single point, 2 runs (11 atoms): 8 s (18 k-points) and 25 s (36 k-points, spin-polarised) on 4 vCPUs (Intel Xeon).", "Our DFT code, r²SCAN+rVV10 relaxation, 2 runs (11 atoms): 9 s (150 k-points, 2 steps) and 17 s (36 k-points, 7 steps) on 16 vCPUs (Intel Xeon).", "Our DFT code, r²SCAN+rVV10 single point with band energies (11 atoms, 36 k-points, bands at 50 k-points): 7 s on 16 vCPUs (AMD EPYC).", "Our DFT code, r²SCAN+rVV10 single point with band energies, 2 runs (11 atoms, 36 k-points): 14 s (bands at 4 k-points) and 19 s (bands at 21 k-points) on 4 vCPUs (Intel Xeon).", "Our DFT code, r²SCAN+rVV10+SOC single point with band energies, 2 runs (11 atoms, 18 k-points): 9 s (with a search for the band edges over many further k-points) and 32 s (bands at 10 k-points) on 16 vCPUs.", "Together these used 25 vCPU-minutes."]}}